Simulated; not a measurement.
{"material": "amorphous Sc₀.₈Nb₀.₂O₁.₇ on 4H-SiC", "family": "amorphous insulators on GaN and silicon carbide", "design": {"channel": "4H-SiC", "host": "Sc", "guest": "Nb", "share": 0.2, "nitrogen": 0}, "what": "one cell of amorphous Sc₀.₈Nb₀.₂O₁.₇", "formula": "Nb8Sc32O68", "method": "Quenched from the melt with the learned potential PET-MAD, which also gave the vibrations, and relaxed with its cell in r²SCAN (our DFT code). The gap with vibrations is from one snapshot, so its difference from the gap at rest is noisy. A gap is at Γ. It passes over one filled level for every 20 anions, and up to as many empty ones that are spread over fewer than ten atoms. Our DFT code is version 0.2.0, and VASP is version 6.6.1, in our patched build r10. PET-MAD gives forces in two ways, as the gradient of its energy and by a quicker direct prediction, which needn't agree with it. This cell was quenched with the gradient, and the glasses in the method's own check against measurements with the direct forces. The optical permittivity is from r²SCAN in VASP.", "check_against_measurements": {"summary": "Barriers for holes were compared with 18 photoemission values from three groups, mostly of simple oxides on GaN. A change of insulator within one group's values was 0.63 eV off, against 1.03 eV for predicting no change, but among the metal oxides alone it was hardly better than predicting no change. Barriers for electrons failed the same check (1.6 eV off, no better than no change), and oxynitrides, the interface's own dipole and the other properties are unchecked.", "properties": {"barrier for holes": {"bar": "missed, with an error in a change of 0.63 eV, where 0.5 was allowed and predicting no change gives 1.03", "least_change_taken_as_resolved": "0.65 eV"}}, "failed": {"barrier for electrons": "an error in a change of 1.63 eV, against a bar of 0.50 and 1.60 for predicting no change"}}, "known_limit": "Against 12 measured cases on GaN and SiC, ten of this method's conduction edges were within about 0.8 eV, as often high as low. MgO's was about 3 eV too low, and that of an oxide of Al and Ti 1.5 eV too high. So a change in the barrier for electrons between insulators was no better than predicting none.", "caveats": ["By our own rule, a cell is partly crystallised if its cations' strongest Bragg peak is over half a perfect crystal's. Glassy ones have 0.15 to 0.4 of it, and some lie between.", "The hybrid's gaps of these glasses can miss those of real films by about 2 eV either way. Silica's is 9.9 eV against a measured 8.9 (Afanas'ev and Stesmans, 2000), and MgO's barriers on GaN are 2.3 eV for holes and 0.1 for electrons, against a measured 1.2 and 2.8 (Supardan and colleagues, 2019)."], "quench_ps": 14.1, "partly_crystallised": false, "density_g_cm3": 3.835, "optical_permittivity_zz": 4.143, "gap_ev": {"r2scan": 3.885, "hse06": 4.953, "dielectric_dependent_pbe0": 5.646, "dielectric_dependent_pbe0_with_vibrations": 5.461}, "cations": {"Nb": {"anions_around": 5.75, "median_bond_angstrom": 1.949}, "Sc": {"anions_around": 5.75, "median_bond_angstrom": 2.112}}, "largest_force_left_ev_angstrom": 0.051, "structure_from_learned_potential": {"lattice_angstrom": [[11.272, 0.0, 0.0], [0.0, 11.272, 0.0], [0.0, 0.0, 11.272]], "sites_fractional": [["Sc", 0.0156, 0.3829, 0.6358], ["O", 0.8653, 0.9103, 0.9672], ["O", 0.8146, 0.79, 0.6791], ["Sc", 0.8371, 0.5531, 0.3821], ["Sc", 0.9698, 0.8802, 0.8328], ["Sc", 0.3725, 0.656, 0.3217], ["O", 0.7549, 0.6519, 0.515], ["Sc", 0.8706, 0.9802, 0.354], ["Sc", 0.4717, 0.1739, 0.2357], ["O", 0.3738, 0.9159, 0.5924], ["Nb", 0.1492, 0.1563, 0.1581], ["O", 0.1365, 0.5779, 0.928], ["O", 0.4758, 0.8678, 0.8057], ["Sc", 0.2585, 0.9118, 0.2951], ["Sc", 0.5109, 0.2826, 0.5285], ["Sc", 0.487, 0.0298, 0.7022], ["Sc", 0.2401, 0.9486, 0.9084], ["O", 0.132, 0.2124, 0.316], ["Sc", 0.0985, 0.3999, 0.9302], ["O", 0.2605, 0.3435, 0.9693], ["O", 0.3235, 0.5718, 0.1167], ["O", 0.5565, 0.7725, 0.5088], ["O", 0.6898, 0.4457, 0.4316], ["Sc", 0.9728, 0.9481, 0.1029], ["O", 0.3537, 0.0874, 0.8192], ["O", 0.997, 0.1526, 0.0955], ["Nb", 0.1974, 0.6365, 0.7729], ["O", 0.2233, 0.7515, 0.6516], ["O", 0.8815, 0.1536, 0.3469], ["O", 0.2504, 0.4943, 0.334], ["O", 0.333, 0.5483, 0.7496], ["O", 0.3734, 0.6163, 0.5035], ["O", 0.8884, 0.0397, 0.7752], ["O", 0.4051, 0.8313, 0.3407], ["Sc", 0.6137, 0.3026, 0.9999], ["O", 0.4878, 0.3006, 0.354], ["O", 0.7422, 0.5447, 0.2178], ["O", 0.9713, 0.5983, 0.2672], ["O", 0.101, 0.4231, 0.1259], ["Sc", 0.0585, 0.7397, 0.3321], ["O", 0.7556, 0.1951, 0.9929], ["O", 0.5854, 0.7495, 0.1459], ["O", 0.1518, 0.8716, 0.4299], ["Sc", 0.8144, 0.198, 0.1739], ["Sc", 0.1965, 0.923, 0.5934], ["O", 0.0086, 0.7115, 0.7679], ["O", 0.1379, 0.9991, 0.1916], ["Sc", 0.4135, 0.7417, 0.6353], ["O", 0.1216, 0.3378, 0.5041], ["Nb", 0.7144, 0.8318, 0.5238], ["O", 0.5466, 0.6374, 0.6873], ["O", 0.4779, 0.1787, 0.0453], ["Nb", 0.3637, 0.216, 0.9307], ["O", 0.096, 0.8649, 0.9904], ["O", 0.6461, 0.2619, 0.1854], ["Sc", 0.5182, 0.4946, 0.7825], ["O", 0.12, 0.9673, 0.7702], ["O", 0.436, 0.1263, 0.5559], ["O", 0.9089, 0.427, 0.4843], ["O", 0.0798, 0.2943, 0.7841], ["O", 0.2045, 0.7445, 0.2259], ["O", 0.1479, 0.0991, 0.5767], ["Sc", 0.7575, 0.3662, 0.5786], ["O", 0.8627, 0.5057, 0.697], ["O", 0.8427, 0.9611, 0.5276], ["O", 0.3369, 0.0722, 0.3464], ["O", 0.6149, 0.9345, 0.0066], ["O", 0.7928, 0.6239, 0.0115], ["Sc", 0.2521, 0.1982, 0.4751], ["Sc", 0.9152, 0.4965, 0.1363], ["Sc", 0.8167, 0.515, 0.8734], ["Sc", 0.4731, 0.9701, 0.4405], ["O", 0.5589, 0.4605, 0.0971], ["O", 0.9805, 0.6838, 0.4919], ["Nb", 0.2554, 0.4347, 0.1787], ["Sc", 0.7489, 0.0413, 0.9129], ["O", 0.9014, 0.2352, 0.6292], ["Nb", 0.9134, 0.6615, 0.6376], ["O", 0.6661, 0.4413, 0.8829], ["Sc", 0.9807, 0.2918, 0.3805], ["O", 0.3075, 0.273, 0.1839], ["O", 0.5424, 0.6584, 0.9408], ["O", 0.2674, 0.7592, 0.8747], ["Nb", 0.5003, 0.8218, 0.9606], ["Sc", 0.2177, 0.7126, 0.0433], ["O", 0.3602, 0.8606, 0.0445], ["Sc", 0.6531, 0.9146, 0.1958], ["O", 0.4741, 0.3169, 0.8579], ["O", 0.5613, 0.0279, 0.2867], ["O", 0.1107, 0.534, 0.6522], ["O", 0.5195, 0.5679, 0.3277], ["O", 0.8018, 0.0119, 0.1781], ["O", 0.6781, 0.2169, 0.55], ["O", 0.6212, 0.9696, 0.5747], ["Sc", 0.6049, 0.4161, 0.2782], ["O", 0.8916, 0.3561, 0.2359], ["O", 0.5829, 0.4224, 0.6295], ["O", 0.6444, 0.0812, 0.7759], ["Sc", 0.7647, 0.0893, 0.635], ["Sc", 0.2498, 0.4798, 0.5258], ["Nb", 0.6423, 0.6059, 0.0863], ["O", 0.9258, 0.4245, 0.9674], ["O", 0.2364, 0.1058, 0.012], ["O", 0.7311, 0.8544, 0.3576], ["Sc", 0.0349, 0.1338, 0.7157], ["O", 0.9615, 0.8605, 0.2564], ["O", 0.3423, 0.3416, 0.5513], ["Sc", 0.5743, 0.5789, 0.5112]]}, "structure_after_r2scan": {"lattice_angstrom": [[11.273, 0.057, -0.318], [0.057, 11.218, -0.182], [-0.318, -0.182, 11.208]], "sites_fractional": [["Sc", 0.0269, 0.3845, 0.6365], ["O", 0.8637, 0.9038, 0.961], ["O", 0.8342, 0.7919, 0.6811], ["Sc", 0.8366, 0.5531, 0.3763], ["Sc", 0.9634, 0.8823, 0.8222], ["Sc", 0.3659, 0.6587, 0.3204], ["O", 0.7608, 0.6492, 0.5194], ["Sc", 0.8661, 0.981, 0.3538], ["Sc", 0.4696, 0.1698, 0.2374], ["O", 0.3747, 0.9223, 0.5854], ["Nb", 0.1439, 0.1627, 0.1572], ["O", 0.1323, 0.583, 0.9261], ["O", 0.4757, 0.8602, 0.7966], ["Sc", 0.2483, 0.9191, 0.3055], ["Sc", 0.5178, 0.2836, 0.5328], ["Sc", 0.4814, 0.0315, 0.71], ["Sc", 0.2236, 0.9787, 0.9332], ["O", 0.1261, 0.1904, 0.3208], ["Sc", 0.1038, 0.4043, 0.9339], ["O", 0.2781, 0.375, 0.9841], ["O", 0.3208, 0.5803, 0.133], ["O", 0.5638, 0.7702, 0.5083], ["O", 0.6947, 0.4465, 0.4289], ["Sc", 0.9741, 0.9441, 0.0991], ["O", 0.3457, 0.0824, 0.8274], ["O", 0.984, 0.1346, 0.1085], ["Nb", 0.2067, 0.6377, 0.7792], ["O", 0.2414, 0.7656, 0.6823], ["O", 0.8757, 0.1548, 0.3529], ["O", 0.2465, 0.491, 0.3327], ["O", 0.322, 0.5282, 0.7273], ["O", 0.3581, 0.63, 0.4999], ["O", 0.8867, 0.0478, 0.7808], ["O", 0.3996, 0.836, 0.3376], ["Sc", 0.6043, 0.2973, 0.0024], ["O", 0.4923, 0.2985, 0.3555], ["O", 0.7357, 0.5325, 0.2088], ["O", 0.9655, 0.6009, 0.2611], ["O", 0.1007, 0.4089, 0.1267], ["Sc", 0.059, 0.7402, 0.3341], ["O", 0.7473, 0.192, 0.9975], ["O", 0.5792, 0.7356, 0.1261], ["O", 0.1544, 0.869, 0.4422], ["Sc", 0.8067, 0.1912, 0.1782], ["Sc", 0.1988, 0.9289, 0.6064], ["O", 0.0299, 0.7195, 0.7618], ["O", 0.1755, 0.0024, 0.1538], ["Sc", 0.4185, 0.7501, 0.6293], ["O", 0.1283, 0.338, 0.5047], ["Nb", 0.7234, 0.8302, 0.5234], ["O", 0.5418, 0.6336, 0.6841], ["O", 0.4595, 0.1853, 0.0419], ["Nb", 0.3526, 0.2313, 0.9215], ["O", 0.0969, 0.857, 0.9822], ["O", 0.6382, 0.2575, 0.1849], ["Sc", 0.5103, 0.4966, 0.779], ["O", 0.1153, 0.9727, 0.7769], ["O", 0.44, 0.1324, 0.5679], ["O", 0.9157, 0.4309, 0.4828], ["O", 0.1012, 0.3015, 0.7841], ["O", 0.1976, 0.7504, 0.2279], ["O", 0.1535, 0.1042, 0.5883], ["Sc", 0.7681, 0.3655, 0.5739], ["O", 0.8718, 0.5052, 0.7001], ["O", 0.8442, 0.9632, 0.5295], ["O", 0.3399, 0.0745, 0.3556], ["O", 0.6031, 0.9269, 0.0015], ["O", 0.7964, 0.614, 0.012], ["Sc", 0.2577, 0.1975, 0.4849], ["Sc", 0.9099, 0.49, 0.1315], ["Sc", 0.8128, 0.5073, 0.8698], ["Sc", 0.4772, 0.9711, 0.4412], ["O", 0.5408, 0.4547, 0.0967], ["O", 0.9757, 0.6882, 0.4841], ["Nb", 0.2592, 0.4336, 0.176], ["Sc", 0.7407, 0.0331, 0.9188], ["O", 0.9089, 0.2416, 0.6337], ["Nb", 0.9301, 0.6543, 0.6338], ["O", 0.6581, 0.4476, 0.9078], ["Sc", 0.9834, 0.2899, 0.3803], ["O", 0.298, 0.2658, 0.1918], ["O", 0.5393, 0.6456, 0.9205], ["O", 0.3166, 0.7084, 0.8983], ["Nb", 0.4841, 0.8095, 0.9512], ["Sc", 0.2182, 0.7187, 0.0465], ["O", 0.352, 0.8779, 0.0326], ["Sc", 0.6457, 0.9043, 0.1889], ["O", 0.4665, 0.3147, 0.845], ["O", 0.56, 0.0218, 0.285], ["O", 0.1033, 0.5477, 0.6416], ["O", 0.5135, 0.5656, 0.3374], ["O", 0.7934, 0.0022, 0.1761], ["O", 0.685, 0.2155, 0.545], ["O", 0.6267, 0.9675, 0.5764], ["Sc", 0.5986, 0.4173, 0.2763], ["O", 0.8936, 0.3506, 0.2332], ["O", 0.6007, 0.4225, 0.6361], ["O", 0.6411, 0.0841, 0.7789], ["Sc", 0.7622, 0.0894, 0.6408], ["Sc", 0.2535, 0.4852, 0.5291], ["Nb", 0.6365, 0.5876, 0.0641], ["O", 0.9284, 0.4175, 0.9593], ["O", 0.1956, 0.1542, 0.9836], ["O", 0.7352, 0.8441, 0.3548], ["Sc", 0.0377, 0.1377, 0.7232], ["O", 0.9809, 0.8801, 0.2622], ["O", 0.3516, 0.3471, 0.5465], ["Sc", 0.5824, 0.5793, 0.5125]]}, "run_times": ["r²SCAN and HSE06 on the channel's crystal in our DFT code (8 atoms): 8 s on 16 vCPUs (Intel Xeon).", "melt and quench of the insulator on the channel with PET-MAD, 10 runs (277 atoms): 581 to 1,814 s each on 16 vCPUs (AMD EPYC, Intel Xeon).", "r²SCAN relaxation of the stack in our DFT code, 10 runs (373 atoms): 187 to 442 s each on 16 vCPUs (Intel Xeon).", "melt, quench and vibrations of the glass with PET-MAD, on its energy's gradient, 6 runs (108 atoms): 3,341 to 3,578 s each on 4 vCPUs (AMD EPYC).", "r²SCAN relaxation of the glass in our DFT code, 6 runs (108 atoms): 97 to 418 s each on 16 vCPUs (AMD EPYC, Intel Xeon).", "levels of the glass in our DFT code, once with HSE06 and twice with dielectric-dependent PBE0, 6 runs (108 atoms): 257 to 333 s each on 16 vCPUs (AMD EPYC)."]}